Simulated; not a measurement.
{"formula": "Nb2B3", "space_group": "Cmcm", "property": "Bader charges", "method": {"name": "r²SCAN, with Bader's analysis of the density", "program": "our DFT code", "known_error": "In our tests on over 100 crystals, our DFT code's and VASP's mean charges of an element differed by 0.01 e in the median, and by about 0.3 e at most, in perchlorates, where our DFT code's match a calculation with all the electrons."}, "notes": ["Sites are numbered by element in the order of the structure's list, and are given only where an element's atoms differ by 0.05 e or more.", "A Bader charge is not an oxidation state: in a salt it's usually smaller, and in an alloy it also counts how the atoms share the space.", "Our own script averages the atoms' charges, and gives any maximum of the density on a bond between two like atoms of a non-metal or metalloid to those atoms.", "Electrons between the atoms, as in an electride, count as an atom's unless the density has a maximum there."], "values": {"mean_charges_e": {"Nb": 1.26, "B": -0.84}, "charges_of_unlike_sites_e": {"Nb1": 1.44, "Nb2": 1.08, "B1": -0.8, "B2": -0.74, "B3": -0.98}, "mean_basin_volumes_Å3": {"Nb": 12.1, "B": 8.7}}, "structure": {"cell": {"a": 3.308, "b": 19.487, "c": 3.128}, "sites": [["Nb", "4c", 0, 0.0689, 0.25], ["Nb", "4c", 0, 0.7975, 0.25], ["B", "4c", 0, 0.3844, 0.25], ["B", "4c", 0, 0.477, 0.25], ["B", "4c", 0, 0.6652, 0.25]], "relaxed_in": "r²SCAN", "starting_structure": "a calculated one from the Materials Project"}, "ground_state": {"method": "r²SCAN", "program": "our DFT code", "energy_above_hull_meV_per_atom": 0, "magnetic_order": "none"}, "run_times": {"this_property": ["Our DFT code, r²SCAN single point with Bader charges (10 atoms, 864 k-points): 32 s on 4 vCPUs (AMD EPYC)."]}}